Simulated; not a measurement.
{"formula": "MnS", "space_group": "P6_3mc", "property": "band gap and magnetic moments under pressure", "method": {"name": "r²SCAN, from cells of slightly less and more volume with the shape and atoms relaxed, at 0 K", "program": "dft", "known_error": "In our tests of r²SCAN on nine mostly stiff crystals without moments, the gap's dE/d ln V was on average 1.0 eV from the measured one and its dE/dP 7 meV per GPa, though a soft crystal's error per GPa can be many times that, and those tests say nothing of a magnet's slopes."}, "notes": ["The remaining notes are on the crystal's structure and ground state.", "r²SCAN can choose the wrong magnetic order, or give one to a crystal that really has none."], "caution": "The crystal's structure or ground state is in some doubt; see the notes after the results.", "values": {"gap_slope_with_pressure_meV_per_GPa": -60.3, "gap_slope_with_log_volume_eV": 3.61, "least_direct_gap_slope_with_log_volume_eV": 3.55, "log_moment_slope_with_log_volume": 0.24, "hydrostatic_bulk_modulus_GPa": 59.9}, "measured": ["Measured on MnS (alabandite, Fm-3m): bulk modulus 72 GPa (powder, isothermal, static compression).", "Measured on MnS (Fm-3m): bulk modulus 74 GPa (powder, X-ray diffraction in a diamond anvil cell).", "Measured on MnS (alabandite, Fm-3m): bulk modulus 81 GPa (XRD under pressure)."], "structure": {"cell": {"a": 3.92, "c": 6.426}, "sites": [["Mn", "2b", "1/3", "2/3", 0], ["S", "2b", "1/3", "2/3", 0.3744]], "relaxed_in": "r²SCAN", "starting_structure": "a calculated one from the Materials Project"}, "ground_state": {"method": "r²SCAN", "program": "dft", "energy_above_hull_meV_per_atom": 0, "band_gap_eV": 2.5, "magnetic_order": "antiferromagnetic"}, "notes_on_the_results": {"notes": ["With 2% less and more volume (steps of 0.02 in ln V), and the shape and atoms relaxed, in the same magnetic order, the pressure changes by +1.24 and −1.16 GPa, which is a bulk modulus of 59.9 GPa. Each 1% of volume changes a by 0.36% and c by 0.27%.", "The r²SCAN gap changes by −74 meV when squeezed and by +71 meV when stretched, so dE/d ln V is 3.61 eV and dE/dP is −60.3 meV per GPa.", "The least direct gap changes by −72 meV when squeezed and by +70 meV when stretched, so its dE/d ln V is 3.55 eV and its dE/dP is −59.3 meV per GPa.", "The integral of the spin density's size, which is 2.32 μB per atom, changes by −0.50% when squeezed and by +0.47% when stretched, so d ln m/d ln V is 0.24.", "The remaining notes are on the crystal's structure and ground state.", "In its magnetic order, a distortion strains the crystal by up to 0.3%, which is averaged out in the structure that is given.", "Without a U, the gap in r²SCAN of a compound with moments on an open d shell can be several times too narrow."]}, "run_times": {"this_property": ["r²SCAN relaxation in a fixed cell, 6 runs (16 atoms, 120 k-points, spin-polarised): from 16 s (1 step) to 33 s (3 steps) on 16 vCPUs (AMD EPYC), summing to 2.3 min.", "r²SCAN single point with band energies, 3 runs (16 atoms, 120 k-points, spin-polarised): from 26 s to 27 s (both of those: bands at 50 k-points) on 16 vCPUs (AMD EPYC), summing to 80 s.", "Together these used 58 vCPU-minutes."]}}